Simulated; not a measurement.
{"material": "amorphous B₀.₆Lu₀.₄O₁.₅ on GaN", "family": "amorphous insulators on GaN and silicon carbide", "design": {"channel": "GaN", "host": "B", "guest": "Lu", "share": 0.4, "nitrogen": 0}, "what": "band alignment of amorphous B₀.₆Lu₀.₄O₁.₅ on GaN(0001)", "method": "The line-up is the mean of 10 stacks in r²SCAN, and the insulator's edges are the median of 6 vibrating cells in dielectric-dependent PBE0. All were quenched with the learned potential PET-MAD. The channel's edges are HSE06's, with spin–orbit coupling. The code is our DFT code, but for the channel's lattice and spin–orbit shift and the permittivity, which are VASP's. The interfaces are abrupt, with no interlayer. A stack has a gap if r²SCAN gives it over 0.3 eV at its one k-point. The others are averaged in, and the barriers are unsound if they are the majority. The optical permittivity is from r²SCAN in VASP.", "check_against_measurements": {"summary": "Barriers for holes were compared with 18 photoemission values from three groups, mostly of simple oxides on GaN. A change of insulator within one group's values was 0.63 eV off, against 1.03 eV for predicting no change, but among the metal oxides alone it was hardly better than predicting no change. Barriers for electrons failed the same check (1.6 eV off, no better than no change), and oxynitrides, the interface's own dipole and the other properties are unchecked.", "properties": {"barrier for holes": {"bar": "missed, with an error in a change of 0.63 eV, where 0.5 was allowed and predicting no change gives 1.03", "least_change_taken_as_resolved": "0.65 eV"}}, "failed": {"barrier for electrons": "an error in a change of 1.63 eV, against a bar of 0.50 and 1.60 for predicting no change"}}, "known_limit": "Against 12 measured cases on GaN and SiC, ten of this method's conduction edges were within about 0.8 eV, as often high as low. MgO's was about 3 eV too low, and that of an oxide of Al and Ti 1.5 eV too high. So a change in the barrier for electrons between insulators was no better than predicting none.", "caveats": ["By our own rule, a cell is partly crystallised if its cations' strongest Bragg peak is over half a perfect crystal's. Glassy ones have 0.15 to 0.4 of it, and some lie between.", "The hybrid's gaps of these glasses can miss those of real films by about 2 eV either way. Silica's is 9.9 eV against a measured 8.9 (Afanas'ev and Stesmans, 2000), and MgO's barriers on GaN are 2.3 eV for holes and 0.1 for electrons, against a measured 1.2 and 2.8 (Supardan and colleagues, 2019)."], "percent_of_stacks_with_a_gap": 100.0, "channel_gap_ev": 3.154, "values": {"electron_barrier_ev": 3.195, "hole_barrier_ev": 1.293, "insulator_gap_ev": 7.642, "density_g_cm3": 5.345, "optical_permittivity": 2.793}, "standard_errors_of_sampling": {"electron_barrier_ev": 0.139, "hole_barrier_ev": 0.151, "insulator_gap_ev": 0.114, "density_g_cm3": 0.065, "optical_permittivity": 0.028}, "partly_crystallised_but_counted_with_the_rest": {"stacks": "0 of 10", "cells_of_the_glass": "0 of 6"}, "definitions": "The barrier for holes is the channel's valence edge less the insulator's, and that for electrons is the insulator's conduction edge less the channel's. By our own rule, the glass's valence edge passes over one filled level for every 20 anions, which in oxides usually puts it 0.2 to 0.7 eV under the highest, and with nitrogen can put it further. Its conduction edge passes over up to as many empty levels that are spread over fewer than ten atoms.", "run_times": ["r²SCAN and HSE06 on the channel's crystal in our DFT code (4 atoms): 11 s on 16 vCPUs (Intel Xeon).", "melt, quench and vibrations of the glass with PET-MAD, 6 runs (120 atoms): 993 to 2,973 s each on 4 vCPUs (AMD EPYC, Intel Xeon).", "r²SCAN relaxation of the glass in our DFT code, 6 runs (120 atoms): 394 to 1,759 s each on 16 vCPUs (Intel Xeon).", "levels of the glass in our DFT code, once with HSE06 and twice with dielectric-dependent PBE0, 6 runs (120 atoms): 572 to 1,559 s each on 16 vCPUs (Intel Xeon).", "melt and quench of the insulator on the channel with PET-MAD, 10 runs (302 atoms): 562 to 1,862 s each on 16 vCPUs (AMD EPYC, Intel Xeon).", "r²SCAN relaxation of the stack in our DFT code, 10 runs (392 atoms): 694 to 1,158 s each on 16 vCPUs (Intel Xeon)."]}